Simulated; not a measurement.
{"formula": "HoZrSb", "space_group": "I4/mmm", "property": "pair of antisites", "of": {"defect": "two of Ho, Sb and Zr on each other's sites", "charge": 0}, "method": {"name": "r²SCAN+rVV10 supercell, relaxed in a fixed cell", "program": "our DFT code", "known_error": "It wasn't checked against measurement; in our tests larger cells changed it by up to 0.52 eV, and may change it by more where the two atoms aren't neighbours or leave their sites."}, "notes": ["The values leave out spin–orbit coupling.", "The remaining notes are on the crystal's structure and ground state.", "Ho is calculated as trivalent, with its 4f electrons held in the core, so their moment and levels are left out. Its PAW file is pslibrary's, regenerated with an added f projector that was set by agreement with VASP.", "The ground state's values with spin–orbit coupling are our DFT code's without it, plus the changes that VASP finds in r²SCAN, since our DFT code can't add it with our PAW files that hold 4f electrons in the core."], "caution": "The crystal's structure or ground state is in some doubt; see the notes after the results.", "values": {"energy_to_exchange_two_nearby_atoms_eV": null}, "structure": {"cell": {"a": 4.24, "c": 16.494}, "sites": [["Ho", "4e", 0, 0, 0.1766], ["Zr", "4c", 0, 0.5, 0], ["Sb", "4e", 0, 0, 0.366]], "relaxed_in": "r²SCAN+rVV10", "starting_structure": "a calculated one from the Materials Project"}, "ground_state": {"method": "r²SCAN+rVV10", "program": "our DFT code", "energy_above_hull_meV_per_atom": 0, "magnetic_order_without_4f_moments": "ferromagnetic", "kind_of_order_is_decided_in_this_method": false}, "notes_on_the_results": {"notes": ["Its energy isn't settled. It changes the moments of atoms over 5.2 Å away by up to 0.4 μB, so the supercell has left the crystal's magnetic state. In a supercell of 54 atoms that repeats every 12.2 Å, the calculation gave 0.58 eV for the exchange of Ho–Zr (3.60 Å). The cell's net moment changed by 0.71 μB. A lone swap's energy in this crystal may be very different, so nothing here counts as a value. A learned potential (PET-OMat) gave DFT its first guess.", "The remaining notes are on the crystal's structure and ground state.", "The magnetic order is undecided, since the lowest states are too close to rank with confidence. DFT often gives a metal weak moments, outside its 4f shells, that the real one lacks, so this one's may not be real. In the real crystal, ordered 4f spins can induce such weak moments, and set their order."]}, "run_times": {"this_property": ["The learned potential PET-OMat, relaxations of a supercell with an antisite pair (54 atoms, 4 defect positions): 19 s on 16 vCPUs (Intel Xeon).", "Our DFT code, r²SCAN+rVV10 relaxation in a fixed cell, 2 runs (54 atoms, 16 k-points, spin-polarised): 5.7 min (5 steps) and 7.4 min (4 steps) on 16 vCPUs (Intel Xeon).", "Our DFT code, r²SCAN+rVV10 single point, 5 runs (spin-polarised): from 27 s (6 atoms, 1,125 k-points) to 27 min (54 atoms, 5×5×5 k-mesh) on 16 vCPUs, summing to 31 min.", "Our DFT code, r²SCAN+rVV10 single point, 2 runs (6 atoms, 144 k-points, spin-polarised): 25 to 28 s each on 4 vCPUs (Intel Xeon).", "Together these used 12 vCPU-hours.", "Its runs, timed or not, include those on the perfect crystal."]}}